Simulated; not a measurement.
{"formula": "FeNi4Al", "space_group": "C2/m", "property": "Bader charges", "method": {"name": "r²SCAN, with Bader's analysis of the density", "program": "our DFT code", "known_error": "In our tests on over 100 crystals, our DFT code's and VASP's mean charges of an element differed by 0.01 e in the median, and by about 0.3 e at most, in perchlorates, where our DFT code's match a calculation with all the electrons."}, "notes": ["Sites are numbered by element in the order of the structure's list, and are given only where an element's atoms differ by 0.05 e or more.", "A Bader charge is not an oxidation state: in a salt it's usually smaller, and in an alloy it also counts how the atoms share the space.", "Our own script averages the atoms' charges, and gives any maximum of the density on a bond between two like atoms of a non-metal or metalloid to those atoms.", "Electrons between the atoms, as in an electride, count as an atom's unless the density has a maximum there.", "The remaining notes are on the crystal's structure and ground state.", "r²SCAN puts the magnetic metals Cr, Fe and Co too low in energy beside many of their compounds, so one that has been made can seem unstable, most of all where that element is among its competing phases.", "r²SCAN can give a metal moments that are too large, or that the real one lacks, and can choose the wrong order."], "structure": {"cell": {"a": 8.405, "b": 2.611, "c": 6.621, "beta": 113.08}, "sites": [["Fe", "2a", 0, 0, 0], ["Ni", "4i", 0.3333, 0, 0.1657], ["Ni", "4i", 0.3362, 0, 0.6696], ["Al", "2c", 0, 0, 0.5]], "relaxed_in": "r²SCAN", "starting_structure": "a calculated one from the Alexandria database"}, "values": {"mean_charges_e": {"Fe": 0.44, "Ni": -0.6, "Al": 1.94}, "charges_of_unlike_sites_e": {"Ni1": -0.54, "Ni2": -0.65}, "mean_basin_volumes_Å3": {"Fe": 10.4, "Ni": 12.8, "Al": 5.4}}, "ground_state": {"method": "r²SCAN", "program": "our DFT code", "energy_above_hull_meV_per_atom": 86, "magnetic_order": "antiferromagnetic"}, "run_times": {"this_property": ["Our DFT code, r²SCAN single point with Bader charges (12 atoms, 800 k-points, spin-polarised): 61 s on 16 vCPUs (AMD EPYC)."]}}